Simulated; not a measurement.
{"film": "amorphous In–Ga–Zn oxide (In:Ga:Zn = 3:2:1)", "defect": "an oxygen vacancy", "method": "Plane-wave PAW DFT in VASP 6.6.1, with the potentials In_d, Ga_d_GW, Zn, O and H, at 450 eV, in a periodic amorphous cell of about 72 metal atoms, made self-consistent at the one k-point (¼, ¼, ¼). Each run begins with a rough one in PBEsol, which in a charged cell gives a BRMIX warning, as it starts from neutral atoms. Every run is a single point at a structure that r²SCAN relaxed in our DFT code, in a cell that a learned potential had quenched. A defect's structure is a minimum from a search about one site. It needn't be the lowest there, nor its charge the stable one. The cell has one defect for about 100 O, and a uniform background cancels any charge. Its O are matched to the perfect film's by the least movement, which also names any vacant site, and a distance from the defect is from the nearest of that site and its H. r²SCAN and LAK are meta-GGAs, and HSE06 is a screened hybrid. A shift is a core electron's binding energy, as XPS sees it, less its element's mean in the perfect cell. An initial-state shift has no hole, and is that of the depth of r²SCAN's 1s level, for the metals too. A shift with the hole comes from the cost in total energy of taking an electron from one atom's O 1s, In 3d, Ga 2p or Zn 2p shell and out of the cell, while the valence electrons relax, without spin, and the atoms and the other core electrons are held. That cost less the 1s level's depth is set against its mean over eight O, or two atoms of that metal, drawn at random from the perfect cell, and the difference is added to the initial-state shift. A defect's cell is aligned with the perfect one on the levels of the half of the atoms that lie furthest from the defect. The atoms described are any hydroxyl's O, the nearest metal to any H on metal and, where electrons are trapped, the nearby metal or pair of metals whose spheres gain most s electrons in r²SCAN. Beside an H, those must also match the metals that hold the electrons in our DFT code. If that leaves no O or no metal, the most changed one is added, which is that within 4 Å whose 1s level the defect moves most, up or down. In, Ga and Zn count as bonded to O within 2.65, 2.35 and 2.5 Å, and to H within 2.45, 2.2 and 2.25, and H to O within 1.3.", "film's_making": "The film is modelled by 8 cubic, periodic and stoichiometric cells of 174 atoms, with no surface and no hydrogen of their own. A learned potential cooled each from a melt, at 10 K/ps from 1,900 to 700 K, at no pressure. r²SCAN relaxed the cells to zero pressure, though a cube keeps a shear stress of about 1 GPa, and aged them: it put a vacancy (neutral, and +2) or a proton at each O, or a hydride beside each metal atom, relaxed, undid that and relaxed again, and kept any form that was over 0.04 eV lower with no O–O or metal–metal bond. A wider search can still find lower ones. A sputtered or ALD film isn't made so, and its structure may differ.", "known_errors": "An initial-state shift can have the wrong sign beside a defect: in our first 450 or so defects, r²SCAN's hole added 0.4 to 1.0 eV at a hydroxyl, and took 0.3 to 1.0 eV from a metal with trapped electrons, 0.2 ± 0.1 from a hydride's metal and 0.1 ± 0.2 from an O beside a vacancy. Beside a charged defect that was alone, with no free carriers, the shifts would be roughly 0.2 eV higher for each positive charge and lower for each negative one, which can be 100% of them, and that isn't added. The few drawn atoms leave the zero of the shifts with a hole unsure by about 0.04 eV, or 8% of a shift of 0.5 eV. In five defects' cells, a cutoff of 600 eV or four k-points moved r²SCAN's shifts by at most 0.01 eV, or 2% of their mean size. Between gases, such shifts were within about 5% of those of PySCF with all electrons, though each metal had only two or three gases. No larger cell was tried, and no second code has repeated a film.", "lab_check": "Against hydroxyls' measured O 1s shifts in eight crystalline hydroxides and oxyhydroxides, r²SCAN's were 14% (0.16 eV) off on average, mostly too small, which passes our bar of 25%. LAK's and HSE06's were 12% off. In amorphous InGaZnO₄, ZnGa₂O₄ and ZnAl₂O₄, seven separations of O 1s from a metal's line, less the same in that metal's own oxide, were 92% (0.23 eV) off in r²SCAN, which misses that bar, though the sources themselves scatter by 0.1 to 0.3 eV. The shifts of metal–metal bonds in GaSe and InSe had the right sign and were 33% too small, but are too few for a test. No shift at a vacancy or a hydride was checked.", "series": "XPS shifts: oxygen vacancies in amorphous In–Ga–Zn oxide (In:Ga:Zn = 3:2:1)", "cell": {"name": "cell 4, site 166", "atoms_with_no_defect": "In36 Ga24 Zn12 O102", "side_Å": 13.03, "film's_density_g/cm³": 6.15}, "charge": "+2", "metals_about_the_vacant_site_in_the_perfect_film": "In3", "atoms_within_4_Å_of_the_defect_or_described_below,_by_their_numbers_in_this_cell,_xyz_in_Å": "the vacant site: 0.00 0.00 0.00; In 16: 1.18 -0.18 -1.63; O 167: 2.01 0.41 0.26; In 33: 1.22 -1.15 1.54; O 83: -0.75 0.59 -2.19; In 0: -2.24 0.79 -0.50; O 140: -1.82 0.20 1.69; O 96: -0.45 -2.38 1.26; O 106: -2.62 -1.35 -0.33; O 73: 2.19 -2.12 -0.12; Ga 41: -2.14 -1.61 1.47; O 136: -1.56 2.84 -0.04; O 89: 0.66 -0.11 3.27; Ga 39: 2.51 2.20 0.39; O 153: 1.92 1.76 -2.30; O 134: 1.18 3.41 0.05; O 111: 0.89 -1.76 -3.05; Ga 46: -1.39 1.22 3.21; O 132: -0.08 2.43 2.86", "atoms": [{"line": "O 1s of atom 167", "is": "the most changed O within 4 Å", "neighbours_(and_how_many_O_each_metal_has)": "Ga at 1.86 Å (4 O), In at 2.14 Å (5 O), In at 2.17 Å (5 O)", "from_the_defect_Å": 2.06, "in_the_perfect_film": "Ga at 1.82 Å (4 O), In at 2.15 Å (6 O), In at 2.35 Å (6 O), In at 2.52 Å (7 O)", "moved_from_there_Å": 0.68, "initial-state_shift_in_r²SCAN_eV": 0.87, "of_which_the_change_from_the_perfect_film_eV": 0.85, "shift_with_the_hole_eV": {"r²SCAN": 0.72, "LAK": 0.74, "HSE06": 0.78}}, {"line": "In 3d of atom 16", "is": "the most changed metal within 4 Å", "neighbours": "O at 2.14, 2.14, 2.15, 2.18 and 2.22 Å; nearest metal Ga at 3.03 Å", "from_the_defect_Å": 2.02, "in_the_perfect_film": "O at 2.03, 2.15, 2.18, 2.24, 2.42, 2.52 and 2.59 Å; nearest metal Ga at 3.03 Å", "moved_from_there_Å": 0.07, "initial-state_shift_in_r²SCAN_eV": 0.86, "of_which_the_change_from_the_perfect_film_eV": 0.56, "shift_with_the_hole_eV": {"r²SCAN": 0.77, "LAK": 0.79, "HSE06": 0.83}}], "other_atoms_within_4_Å": {"columns": "the atom (and its neighbours), its distance from the defect in Å, its initial-state shift in r²SCAN, and the change in that from the perfect film, in eV", "rows": ["In 33 (5 O, was 6 O) 2.28 0.41 0.41", "O 83 (In4) 2.39 0.51 0.36", "In 0 (6 O) 2.42 0.33 0.32", "O 140 (InGa2, was In2Ga2) 2.50 0.07 -0.26", "O 96 (InGaZn, was InGaZn2) 2.74 0.13 -0.10", "O 106 (InGaZn) 2.96 -0.19 0.09", "O 73 (In2Ga, was In3Ga) 3.05 0.62 0.31", "Ga 41 (4 O) 3.05 -0.25 -0.28", "O 136 (In3Ga) 3.24 0.24 -0.13", "O 89 (In2Ga, was In2Ga2) 3.34 0.03 -0.09", "Ga 39 (4 O) 3.36 -0.04 0.23", "O 153 (In3Ga) 3.48 -0.14 -0.02", "O 134 (In2Ga) 3.61 -0.41 -0.01", "O 111 (In3Zn) 3.63 0.64 0.39", "Ga 46 (4 O, was 5 O) 3.70 -0.38 -0.35", "O 132 (In2Ga) 3.75 -0.34 -0.03"]}, "initial-state_shifts_in_r²SCAN_of_the_cell's_101_O": {"mean_change_from_the_perfect_film_of_the_12_within_4_Å_eV": 0.11, "greatest_eV": {"here": 0.96, "at_the_same_sites_in_the_perfect_film": 0.91}, "number_over_+0.8_eV": {"here": 3, "at_the_same_sites_in_the_perfect_film": 1}}, "rough_addition_to_the_shifts_beside_the_defect_if_it_were_alone,_with_no_background_or_free_carriers,_as_a_point_charge_in_the_film's_calculated_static_permittivity_eV": 0.37, "mean_seconds_for_one_hole_on_16_vCPUs,_with_the_last_two_starting_from_r²SCAN's_orbitals": {"the start in PBEsol": 238, "r²SCAN": 352, "LAK": 444, "HSE06": 2794}, "run_times": ["r²SCAN ground state, with core levels and field gradients, in VASP, 2 runs (173 to 174 atoms): 469 to 548 s each on 16 vCPUs (AMD EPYC).", "single points with a core hole in r²SCAN, then LAK, then HSE06, in VASP, 2 runs (173 atoms): 3,316 to 4,343 s each on 16 vCPUs (AMD EPYC, Intel Xeon).", "LAK ground state, with core levels and field gradients, in VASP (173 atoms): 647 s on 16 vCPUs (AMD EPYC).", "HSE06 ground state, with core levels and field gradients, in VASP (173 atoms): 4,088 s on 16 vCPUs (AMD EPYC)."]}